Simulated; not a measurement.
{"formula": "La3Pd3Al", "space_group": "Cmcm", "property": "optical response and colour of a metal", "method": {"name": "r²SCAN", "program": "dft", "known_error": "In our tests on 21 metals, its reflectance near 633 nm missed the measured one by 4 percentage points in the median, but by 19 to 28 in copper, TiN and AuAl₂, and in an earlier test by 38 in VN."}, "notes": ["The spectrum is that of independent particles, without local fields or spin–orbit coupling. The free electrons' damping isn't calculated, but taken as 0.1 eV. The transitions between bands are smeared by 0.1 eV, and their lifetimes, which would smooth peaks and dips, are left out.", "A reflectance is a flat surface's at normal incidence, and the colour is that of its mirror reflection in daylight. They and ε are means over polarisations. The film is free-standing and has that mean ε, and the sunlight is AM1.5G. The sphere is far smaller than the wavelength, and a value for a range is a mean over photon energy. The dip is the lowest clear local minimum from 390 to 750 nm, and its place is only rough.", "r²SCAN misplaces the f levels of La, so the transitions from or to them are unreliable.", "The lowest plasmon is taken as the first energy at which ε₁ rises through zero with an ε₂ under 2, or under 5 if that zero is sharp. The strongest peak of energy loss can lie far higher. Over 8 eV ε₁ often grazes zero, so the plasmon can be many eV wide, and another zero could have counted. Its energy hasn't been tested against measurement."], "values": {"unscreened_plasma_energy_of_free_electrons_eV": 2.84, "least_unscreened_plasma_energy_over_polarisations_eV": 2.17, "polarisation_of_plasmon_and_onset": "along a", "lowest_plasmon_eV": 11.11, "interband_onset_eV": null, "reflectance_percent": {"450 nm": 41, "550 nm": 57, "633 nm": 62, "650 nm": 62}, "permittivity_at_633_nm": {"ε1": -7.8, "ε2": 15}, "dip_in_reflectance": {"wavelength_nm": 400, "reflectance_percent": 39}, "interband_ε2": {"0.5 eV": 83, "0.75 eV": 59, "1 eV": 49, "1.25 eV": 35, "1.5 eV": 24, "2 eV": 14, "3 eV": 9.1, "5 eV": 7.2}, "plasmonic_quality_−ε1/ε2_at_633_nm": 0.52, "colour_CIELAB": {"L*": 80, "a*": 0, "b*": 15, "C*": 15}, "sunlight_absorbed_by_an_opaque_piece_percent": 39, "daylight_through_a_10_nm_film_percent": 35, "width_of_hyperbolic_range_eV": 0.0, "absorption_of_a_small_sphere_in_water_um2_per_um3": {"400 to 700 nm": 24, "700 to 1350 nm": 4.6}, "mean_interband_ε2_from_800_to_2500_nm": 47}, "structure": {"cell": {"a": 4.242, "b": 10.913, "c": 14.579}, "sites": [["La", "4c", 0, 0.0068, 0.25], ["La", "8f", 0, 0.2834, 0.1025], ["Pd", "4c", 0, 0.7232, 0.25], ["Pd", "8f", 0, 0.4332, 0.5896], ["Al", "4a", 0, 0, 0]], "relaxed_in": "r²SCAN", "starting_structure": "a calculated one from the Alexandria database"}, "ground_state": {"method": "r²SCAN", "program": "dft", "energy_above_hull_meV_per_atom": 32, "magnetic_order": "none"}, "notes_on_the_results": {"notes": ["The free electrons' plasma energy is 2.84 eV (3.5 along a, 2.2 along b and 2.7 along c). The plasmon is given for light polarised along a, where the crystal conducts best. That polarisation's ε₁ first rises through zero at 3.00 eV, but with an ε₂ of 8.1 that is too damped to count as a plasmon. The lowest zero that is sharp, or has little loss, is the plasmon at 11.11 eV.", "Up to 8 eV, the mean ε₂ of the transitions between bands has a local peak of 11 at 3.8 eV. For light polarised along a, the ε₂ of the transitions between bands is already over 1 at 0.3 eV, the lowest energy that is looked at, so no onset is given. A clear window, in which it stays under 1 just above the plasmon, is looked for only where the plasmon lies under 5 eV.", "At 633 nm, depending on the polarisation, it reflects 61% along a, 60% along b and 64% along c, a contrast of 4 points.", "The absorption of a small sphere of it in water has no strong, clear peak between 0.5 and 5 eV, but rises to 74 μm² per μm³ by 5 eV. The sphere's plasmon needs ε₁ near −3.5 and a small ε₂.", "From 0.33 eV to 0.97 eV, ε₁ is negative for one polarisation and positive for another, and that is the widest of several such stretches. But to count as hyperbolic it has to be larger in size than ε₂ in both, and no such range is 0.05 eV wide. Within that stretch it comes nearest at 0.76 eV, where ε is −19 + 71i along a, 7.1 + 59i along b and 11 + 52i along c."]}, "run_times": {"this_property": ["r²SCAN single point with independent-particle optics (14 atoms, 160 k-points, 40-point k-mesh for the optics, 288 bands, k·p interpolation between the k-points): 4.2 min on 4 vCPUs (Intel Xeon)."]}}